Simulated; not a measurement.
{"formula": "MgCoCrS4", "space_group": "Imma", "property": "magnetocrystalline anisotropy and orbital moments", "method": {"name": "r²SCAN with spin–orbit coupling, in the projected form, by second variation, without the spins' canting", "program": "dft", "known_error": "On insulators with first-row d³ or high-spin d⁵ ions in our tests, it missed the measured anisotropy by up to 0.35 meV per magnetic atom. On eight of those in the DFT code, second variation missed by up to 0.13 meV, which was half of that crystal's measured value, and gave the wrong sign for one with a tiny anisotropy. r²SCAN has no unique form for spins that can tilt. On 60 random magnets with small cells, in the DFT code but with older PAW data and coarser k-meshes, the spin–orbit part in its multicollinear form, which we trust less, differed from the projected form's by a median of 21%, and had the other sign for 6."}, "notes": ["The anisotropy is for 0 K, and includes the dipolar energy. We haven't tested the orbital moments against measurements.", "An element's sites are numbered as they come in the structure.", "The remaining notes are on the crystal's structure and ground state.", "r²SCAN can choose the wrong magnetic order, or give one to a crystal that really has none."], "caution": "Some of these results are doubtful; see the notes after them.", "structure": {"cell": {"a": 7.029, "b": 7.069, "c": 9.991}, "sites": [["Mg", "4e", 0, 0.25, 0.6246], ["Co", "4c", 0.25, 0.25, 0.25], ["Cr", "4a", 0, 0, 0], ["S", "8h", 0, 0.0373, 0.2403], ["S", "8i", 0.2283, 0.25, 0.0202]], "relaxed_in": "r²SCAN", "starting_structure": "a calculated one from the Materials Project"}, "values": {"anisotropy_constant_MJ_per_m3": 0.069, "anisotropy_energy_meV_per_magnetic_atom": 0.053, "easy_axis": "b", "hard_axis": "c", "direction_is_clear_of_the_known_error": false, "orbital_moments_μB": {"spins along b": {"Cr": -0.017}, "spins along a": {"Cr": -0.016}}}, "ground_state": {"method": "r²SCAN", "program": "dft", "energy_above_hull_meV_per_atom": 62, "magnetic_order": "antiferromagnetic"}, "notes_on_the_results": {"notes": ["In the calculated order, spins are parallel out to 3.53 Å, and opposed in all of the Cr–Cr pairs at 6.11 Å and in none at 7.03 Å. The real crystal's pattern can be another.", "Spin–orbit coupling is added to the collinear state by second variation. In r²SCAN the spin moments within atomic spheres are Cr ±2.72, S1 ±0.04, S2 ±0.05 μB. Without spin–orbit coupling, and on a rough k-mesh, the gap is about 1.1 eV.", "The easiest direction comes out as b. Spins along a cost 0.053 meV per magnetic atom more, and along c, the hardest, 0.058. The barrier between the first two is K = 0.069 MJ/m³. In our tests on insulators semilocal functionals have missed by as much as this K, so which direction is easiest is in some doubt.", "In meV per magnetic atom, the energy along a less that along b is made of +0.0217 from spin–orbit coupling in second variation and +0.0318 from the dipolar fields between the atoms (without a sample's shape). Half the change in each element's spin–orbit energy is Mg +0.0001, Co +0.0054, Cr +0.0156, S +0.0003. That splits what two elements cause together equally between them, and would add up to the first part if second order were exact.", "Orbital moments are means over a site's atoms, projected on orthogonalised (Löwdin) atomic orbitals, in second variation, and positive where parallel to the atom's spin.", "The dipolar part is summed over the spin density of the run without spin–orbit coupling. It leaves out each atom's field on itself, taking an atom to be all the points that lie nearest to it. With touching spheres as the atoms, it would be +0.0303 meV per magnetic atom, in place of +0.0318.", "In its projected form, r²SCAN sees the spin density only along the direction that is being tested, so a tilt of the spins away from that direction has no exchange field. Symmetry lets the spins cant when they lie along some of these directions. The projected form leaves out the energy of that canting, which can exceed the whole anisotropy, and reverse its sign. Second variation in the multicollinear form, which includes canting but can also give an ion a false anisotropy, above all one of spin ½, would make the whole energy along a less that along b +0.046 meV per magnetic atom, in place of +0.053.", "The finest k-mesh has 192 points, with a smearing of 0.05 eV. The directions are compared by their free energies at that smearing. The PAW data and the cutoff, of 561 eV, are the defaults of the DFT code.", "The remaining notes are on the crystal's structure and ground state.", "Without a U, the gap in r²SCAN of a compound with moments on an open d shell can be several times too narrow."]}, "run_times": {"this_property": ["r²SCAN single point (28 atoms, 24 k-points, spin-polarised): 30 s on 8 vCPUs (Intel Xeon).", "NumPy and SciPy, dipolar sum over the spin density: 26 s on 8 vCPUs (Intel Xeon).", "r²SCAN single point with force-theorem magnetic anisotropy, continued from the converged state, 3 runs (28 atoms, 24 k-points, spin-polarised): from 85 s to 6.6 min (192-point k-mesh for the non-self-consistent bands) on 8 vCPUs (Intel Xeon), summing to 13 min.", "Together these used 1.8 vCPU-hours."]}}